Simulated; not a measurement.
{"formula": "CaRhZn", "space_group": "Imma", "property": "relaxed structure and formation energy", "method": {"name": "r²SCAN", "program": "dft", "known_error": "On alloys and other crystals with few anions or none in our tests, it missed measured formation enthalpies by 0.05 eV per atom and volumes by 1.5% on average. Its competing phases and elements may have used one too. Put on one zero, their energies agreed within 0.13 meV per atom in nine of ten, but about one magnetic run in fifty ended in another state."}, "notes": ["A learned potential took the relaxation's first steps, and DFT finished it. No distortion of lower symmetry was looked for, except any that an order of spins or orbitals brings, so the crystal may be unstable against one.", "The hull is built from a list of measured and predicted phases of these elements, in the same method. Most of those were relaxed by a learned potential and then loosely by DFT, which in a few left the potential's cell as it was.", "In our tests the cohesive energies of 22 transition metals missed by 0.4 eV per atom on average, and a compound carries its elements' errors in proportion.", "The states at the Fermi level are averaged over about 0.1 eV.", "The formation energy is relative to fcc Ca, fcc Rh and hcp Zn.", "Our list of phases has no other structure of this formula, so none was compared."], "structure": {"cell": {"a": 5.274, "b": 5.67, "c": 7.19}, "sites": [["Ca", "4e", 0, 0.25, 0.6344], ["Rh", "4a", 0, 0, 0], ["Zn", "4c", 0.25, 0.25, 0.25]], "relaxed_in": "r²SCAN", "before_relaxation": {"source": "a calculated one, made by putting other elements into a structure from the Materials Project or the Crystallography Open Database and relaxing it with the learned potential PET-OMat", "space_group": "Imma", "cell": {"a": 5.351, "b": 5.77, "c": 7.23}, "sites": [["Ca", "4e", 0, 0.25, 0.6352], ["Rh", "4a", 0, 0, 0], ["Zn", "4c", 0.25, 0.25, 0.25]]}}, "values": {"formation_energy_eV_per_atom": -0.511, "energy_above_hull_meV_per_atom": 0, "cohesive_energy_eV_per_atom": 3.51, "band_gap_eV": 0.0, "states_at_fermi_level_per_eV_per_atom": 0.47, "unenhanced_sommerfeld_coefficient_mJ_per_K2_per_mol_of_atoms": 1.1, "density_g_per_cm3": 6.44, "volume_Å3_per_atom": 17.92, "magnetic_order": "none", "dimensions_of_bonding": 3, "is_polar": false, "nearest_neighbours_Å": {"Rh–Zn": 2.64, "Zn–Zn": 2.64, "Ca–Rh": 2.99}, "neighbours": {"Ca": "6 Rh (2 at 2.99 and 4 at 3.15 Å), 6 Zn (2 at 3.06 and 4 at 3.24 Å) and 4 Ca (2 at 3.12 and 2 at 3.43 Å)", "Rh": "4 Zn at 2.64 Å, 2 Rh at 2.84 Å and 6 Ca (2 at 2.99 and 4 at 3.15 Å) [icosahedron]", "Zn": "2 Zn at 2.64 Å, 4 Rh at 2.64 Å and 6 Ca (2 at 3.06 and 4 at 3.24 Å) [icosahedron]"}, "lowest_mixture_of_other_formulas": [{"formula": "Ca3Rh2Zn2", "space_group": "Pbcm", "share_of_atoms": 0.389, "formation_energy_eV_per_atom": -0.463, "structure_is_from": "Alexandria"}, {"formula": "CaRh2Zn3", "space_group": "P6/mmm", "share_of_atoms": 0.333, "formation_energy_eV_per_atom": -0.538, "structure_is_by_analogy": true}, {"formula": "Ca2Rh2Zn", "space_group": "Immm", "share_of_atoms": 0.278, "formation_energy_eV_per_atom": -0.49, "structure_is_from": "OQMD"}], "energy_above_that_mixture_meV_per_atom": -15}, "notes_on_the_results": {"notes": ["The relaxed crystal is itself among the listed phases, one from Alexandria.", "No lower state came from starting with parallel or opposed spins."]}, "run_times": {"relaxation_and_ground_state": ["The learned potential PET-MAD, first guess at the structure, which DFT may not use (6 atoms): 11 s on 4 vCPUs (AMD EPYC).", "r²SCAN single point, 11 runs: from 8 s (6 atoms, 300 k-points, light settings) to 23 s (12 atoms, 150 k-points, spin-polarised, light settings) on 4 vCPUs (AMD EPYC), summing to 2.6 min.", "r²SCAN single point, 2 runs (12 atoms, spin-polarised, light settings): 11 s (192 k-points) and 16 s (180 k-points) on 16 vCPUs (AMD EPYC).", "r²SCAN relaxation (6 atoms, 7×7×7 k-mesh, 6 steps): 18 s on 4 vCPUs (AMD EPYC).", "r²SCAN single point with band energies (6 atoms, 432 k-points, bands at 322 k-points): 11 s on 16 vCPUs (AMD EPYC).", "Together these used 22 vCPU-minutes."]}}